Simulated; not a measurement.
{"formula": "TlEuMo2O8", "space_group": "Pbcn", "property": "orbital make-up of the electronic states", "method": {"name": "r²SCAN, with Löwdin's projections of the states", "program": "our DFT code", "known_error": "In our tests on 61 crystals, our DFT code and VASP agreed within 0.05 eV on a centre and 1 point on a share nine times in ten, but another choice of orbitals often changes a share by 10 to 60% of itself, and typically moves a centre by 0.1 eV, or by 0.3 for an early metal's d and 0.7 for a metal's p."}, "notes": ["Our DFT code projects the states on free atoms' orbitals, made orthogonal by Löwdin's method, and our own script averages over energy, so counts and shares are approximate.", "A shell's centre is the mean energy of the middle 80% of its filled states, over all its element's atoms, and its marks are the means around their 10% and 90% points. Its count includes its share of the bonds, so a formally empty shell has one too.", "What a shell has below the lowest energy that is counted, as in the 2s bands of N, O and F, is left out, so its count can be short.", "Energies are from the valence-band top, and states are counted down to −12 eV, or −17 for Tl 6s. A shell may have gaps between its marks, so its centre is a mean and needn't be a level. Weight in a distant band can pull a mark far out, and the centre too.", "The shares of the highest filled and the lowest empty state are means over any states that are degenerate with them. Those within 0.3 eV can differ, since a flatter band nearby can outweigh that state.", "The rest of the states lies in shells that aren't named, such as most elements' outer s, or in no orbital, as between the atoms. Most metals' empty p shells aren't projected on, so their neighbours' counts and shares take in part of that weight.", "The d shell of Eu is wide enough to take in part of the neighbours' states, so its weight in the filled states can be too high.", "These states are calculated without spin–orbit coupling, which would split Eu 4f and Tl 6p.", "The remaining notes are on the crystal's structure and ground state.", "r²SCAN puts Eu's filled 4f levels too high, which narrows the gap of a compound of divalent Eu or closes it, and its volume can be 5% too small. It also binds trivalent Eu too weakly, by about 0.6 eV for each Eu atom beyond its usual error, in our test against measurement.", "Beside the open 4f shell of trivalent Ce, Eu or Yb, the gap in r²SCAN usually opens at the 4f levels, and was 4 to 8 times too narrow in our tests on five oxides.", "r²SCAN can choose the wrong magnetic order, or give one to a crystal that really has none."], "caution": "The crystal's structure or ground state is in some doubt; see the notes after the results.", "structure": {"cell": {"a": 5.148, "b": 18.705, "c": 8.063}, "sites": [["Tl", "4c", 0, 0.2308, 0.25], ["Eu", "4c", 0, 0.9926, 0.25], ["Mo", "8d", 0.0197, 0.4, 0.5195], ["O", "8d", 0.1077, 0.3146, 0.9736], ["O", "8d", 0.224, 0.4003, 0.3439], ["O", "8d", 0.2378, 0.4086, 0.6922], ["O", "8d", 0.2448, 0.4653, 0.005]], "relaxed_in": "r²SCAN", "starting_structure": "a calculated one from the Materials Project"}, "values": {"filled_shells": {"Tl 6s": {"electrons_per_atom": 1.9, "centre_eV": -1.95, "lower_mark_eV": -4.8, "upper_mark_eV": -0.1}, "Tl 6p": {"electrons_per_atom": 0.4, "centre_eV": -2.83, "lower_mark_eV": -4.7, "upper_mark_eV": -0.9}, "Eu 5d": {"electrons_per_atom": 1.1, "centre_eV": -3.27, "lower_mark_eV": -4.8, "upper_mark_eV": -1.2}, "Eu 4f": {"electrons_per_atom": 6.1, "centre_eV": -1.15, "lower_mark_eV": -2.0, "upper_mark_eV": -0.5}, "Mo 4d": {"electrons_per_atom": 3.4, "centre_eV": -4.09, "lower_mark_eV": -4.9, "upper_mark_eV": -2.7}, "O 2p": {"electrons_per_atom": 4.7, "centre_eV": -2.37, "lower_mark_eV": -4.5, "upper_mark_eV": -0.7}}, "shares_within_0.3_eV_of_the_valence_band_top_percent": {"O 2p": 59, "Tl 6s": 28, "Eu 4f": 6, "Mo 4d": 3, "Tl 6p": 1, "the rest": 3}, "shares_within_0.3_eV_of_the_conduction_band_bottom_percent": {"Eu 4f": 88, "O 2p": 9, "Mo 4d": 1, "Eu 5d": 1, "the rest": 2}, "shares_of_the_highest_filled_state_percent": {"O 2p": 56, "Tl 6s": 37, "Mo 4d": 3, "Eu 4f": 2, "the rest": 2}, "shares_of_the_lowest_empty_state_percent": {"Eu 4f": 93, "O 2p": 3, "Mo 4d": 2, "the rest": 1}, "other_spins_edge_below_the_valence_band_top_eV": 0.02, "other_spins_edge_above_the_conduction_band_bottom_eV": 3.29, "top_and_bottom_have_opposite_spins": false}, "ground_state": {"method": "r²SCAN", "program": "our DFT code", "energy_above_hull_meV_per_atom": 0, "magnetic_order": "ferromagnetic", "kind_of_order_is_decided_in_this_method": false}, "notes_on_the_results": {"notes": ["The remaining notes are on the crystal's structure and ground state.", "Its Eu has a moment of about 6 μB, which marks it as trivalent, or nearly so. The real trivalent ion has no moment in its ground state, since its orbital moment, which is left out here, cancels its spin. r²SCAN also puts its one empty majority-spin 4f level at or just above the Fermi level, which closes any real gap or makes it far too narrow.", "The magnetic order is undecided, since the lowest states are too close to rank with confidence.", "The ground state's band edges weren't searched for again with spin–orbit coupling, so its gap with that may be too wide."]}, "run_times": {"this_property": ["Our DFT code, r²SCAN single point with density of states (48 atoms, 72 k-points, 231-point k-mesh for the density of states, spin-polarised): 5.9 min on 16 vCPUs (AMD EPYC)."]}}